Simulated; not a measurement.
{"formula": "AgI", "space_group": "P6_3mc", "property": "spontaneous polarisation and its reversal", "method": {"name": "r²SCAN+rVV10, by the Berry phase along a path from a relaxed non-polar structure, at 0 K", "program": "The DFT code, with our own scripts for that structure, the path, the branch and the barrier", "known_error": "In our tests on 22 ferroelectric phases, the polarisation at 0 K was typically 28% from the one measured at finite temperature and usually too high, by half or more in all five with barriers under 5 meV per atom. At worst it was 6.6 times the measured one in SrBi₂Ta₂O₉ and 3.5 times in Sn₂P₂S₆, or 1.9 and 2.3 times other published values, which we took up only after seeing those misses. No measurement tests the barrier or the field."}, "notes": ["The polarisation is the change from the reference, a non-polar structure halfway to the reversed crystal, on the one branch that the Berry phase follows over 6 points of a path from there to the crystal, which are interpolated and not relaxed. It is the charge that this route carries, and one that moves other atoms, or turns whole molecules, can give another size or the opposite sign.", "The reference was relaxed with its symmetry held, and is given with its own axes, origin and order of sites.", "The shifts of the crystal's sites run from the reference to the crystal, and are measured from the mean of the I atoms.", "The reference is the top of the path. Another route could be easier.", "The ideal field comes from the path's steepest slope of the energy against the polarisation, with the whole crystal turning over at once. Real crystals switch at far lower fields, by moving the walls between domains, if they don't break down first.", "References were sought only in the crystal's primitive cell. An antipolar order that needs a larger cell wasn't tried, and could lie far lower, even below the crystal.", "The values leave out spin–orbit coupling.", "The remaining notes are on the crystal's structure and ground state.", "A real form can lie above another if it is made at high pressure or temperature. DFT can also misrank two forms, as r²SCAN puts rutile above anatase, and hcp Co above bcc.", "r²SCAN+rVV10 puts Cu's and Ag's filled d levels too high, so such a compound's gap is typically 1 to 2 eV too narrow, and can close.", "With spin–orbit coupling a gap in r²SCAN+rVV10 is usually too narrow, so it needn't be nearer the real one than the gap without."], "caution": "Some of these results are doubtful; see the notes after them.", "structure": {"cell": {"a": 4.605, "c": 7.539}, "sites": [["Ag", "2b", "1/3", "2/3", 0], ["I", "2b", "1/3", "2/3", 0.3742]], "relaxed_in": "r²SCAN+rVV10", "starting_structure": "a measured one from the Crystallography Open Database"}, "values": {"spontaneous_polarisation_μC_per_cm2": 21.8, "switching_barrier_upper_bound_meV_per_atom": 33.6, "polar_well_depth_upper_bound_meV_per_atom": -9.2, "ideal_switching_field_upper_bound_MV_per_cm": 15.3, "its_components_along_the_axes_μC_per_cm2": {"c": 21.8}, "quanta_between_branches_μC_per_cm2": {"c": 87.3}, "shifts_along_the_polarisation_Å": {"Ag": 0.95, "I": 0.0}, "reference_band_gap_eV": 1.9, "reference_energy_above_the_crystal_meV_per_atom": 33.6, "reference_structure": {"space_group": "P6_3/mmc", "cell": {"a": 4.877, "c": 6.49}, "sites": [["Ag", "2c", "1/3", "2/3", 0.25], ["I", "2d", "1/3", "2/3", 0.75]]}}, "ground_state": {"method": "r²SCAN+rVV10", "program": "dft", "energy_above_hull_meV_per_atom": 22, "magnetic_order": "none"}, "notes_on_the_results": {"notes": ["The path has a gap at every point that was calculated.", "The search went on to far references, which take a large shear, or a shift of over 1.2 Å for some atom or 0.56 Å as a root mean square. Their paths' values are printed only for comparison, since a real crystal may well not switch by so long a route.", "A far one, in space group Fm-3m, lies 9.2 meV per atom below the crystal, which is lower than any near one, and so sets the depth of the polar well. Its unrelaxed path's barrier is 62.4 meV per atom from the crystal's side and 71.7 from that lower structure's, and it carries 21.8 μC/cm².", "A far reference lies below the crystal, so the crystal is at best metastable.", "The remaining notes are on the crystal's structure and ground state.", "The crystal lies 22 meV per atom above another structure of this formula, one from the Materials Project in space group P6_3mc too but with its atoms arranged differently."]}, "run_times": {"this_property": ["r²SCAN+rVV10 relaxation, 4 runs (4 atoms): from 12 s (96 k-points, 4 steps) to 32 s (75 k-points, 10 steps) on 4 vCPUs (Intel Xeon), summing to 79 s.", "r²SCAN+rVV10 single point, 3 runs: from 10 s (2 atoms, 9×9×9 k-mesh) to 16 s (4 atoms, 360 k-points) on 4 vCPUs (Intel Xeon), summing to 42 s.", "r²SCAN+rVV10 single point with band energies, 4 runs: from 7 s (2 atoms, 200 k-points, bands at 15 k-points) to 16 s (4 atoms, 100 k-points, bands at 68 k-points) on 4 vCPUs (Intel Xeon), summing to 46 s.", "r²SCAN+rVV10 single point with Berry-phase polarisation, 16 runs (4 atoms): from 11 s (245 k-points) to 71 s (700 k-points) on 4 vCPUs (Intel Xeon), summing to 8.7 min.", "Together these used 46 vCPU-minutes."]}}